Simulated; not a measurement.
{"property": "hyperfine couplings of a paramagnetic defect, as ESR and ENDOR would see them", "host": "hafnon, HfSiO₄", "formula": "HfSiO4", "defect": "N on a site of O", "symbol": "N_O", "charge": 0, "spin_S": "1/2", "method": "Every coupling is calculated by DFT, and not measured, in the plane-wave PAW program VASP 6.6.1 (a patched build), with the tensors as in Szász, Hornos, Marsman and Gali (Phys. Rev. B 88, 075202). Each is under its method's name: the screened hybrid HSE06; DD-PBE0, an unscreened hybrid with a share of 1/ε∞ = 0.269 of exact exchange (with ε∞ from r²SCAN in our DFT code); the meta-GGA r²SCAN; or the GGA PBEsol. With less exact exchange a trapped carrier tends to spread further. The cell has 180 sites, on r²SCAN's lattice from our DFT code, with the Γ point alone, a cutoff of 400 eV and the PAW files Hf_sv, N, O and Si_GW. The starting structure and the spin came from an earlier search over sites, shapes and spins, in r²SCAN and HSE06 in our DFT code. HSE06 relaxed it at that spin, aiming at forces under 0.05 eV/Å. Each method was then made self-consistent at that one structure and spin, from HSE06's orbitals. The contact term includes VASP's perturbative term for the core's polarisation at N and O, which VASP finds with a GGA's potential in every method. It leaves out the frozen core's polarisation at Hf and Si. No quadrupole coupling is given for Hf, as the field gradient there depends too much on the PAW file or on spin–orbit coupling. The calculation is scalar-relativistic, with no spin–orbit coupling, and so has no g shift and no orbital term. It has no vibrations either. Nuclear spins, moments and abundances are from EasySpin's table, after Stone (IAEA INDC(NDS)-0658 and 0650).", "lab_check": "For nuclei other than transition-metal guests' own, the method passed its check against 73 measured couplings of 45 centres: HSE06's median error in a coupling's size was 7%, with 65 within 30%. DD-PBE0's was 7%, r²SCAN's 10% and PBEsol's 19%. HSE06's median error in 16 measured quadrupole couplings' sizes was 8%, and 58 of 71 centres had the point group of their source's model. Signs weren't checked, and many of the measured values were read from abstracts or from others' tables. Another 8 measured centres have no finished calculation.", "known_error": "In tests in HSE06 on a few centres, the largest coupling of the atom with the most spin changed by up to 7% in a cell twice as large (5 centres, in SiC, AlN, Si₃N₄ and HfO₂), by up to 3% with a higher cutoff and finer grids (9 centres), and by under 1% when relaxed further (10). In the first two of those tests, weaker couplings changed by up to 11% and 6%. All of those were at the Γ point. For five more centres in smaller cells of InGaZnO₄, In₂O₃ and ZnO, three of them at a mean-value point, the higher cutoff and finer grids changed none by over 4%. In narrower gaps the spin reaches further, and the errors are larger: for Se⁺ in Si, in PBEsol, 512 sites on a mesh changed the nearest Si's coupling by about 20%, and a weaker one by over a factor of two. Each PAW file was tested on a few small radicals or free ions, against all-electron X2C in PySCF in the same functional, with the coupling's operator by our own code. Each isotope below has VASP's error in a for the worst test with s-like spin, and for the worst with pure p or d spin, whose a comes from polarisation alone, where there was such a test. Those errors are percentages of the all-electron HSE06 value, and a positive one lies on the side away from zero. With p or d spin, much of r²SCAN's and PBEsol's difference from HSE06 in a is this error in the core's treatment, so b and the atoms' spins compare the functionals more fairly. The field gradients weren't tested in that way. Quadrupole couplings of B, Zn, Ga, Ge and In may be somewhat off. Searching 61 defects again, with three times the random moves, found a lower state at 7 of their 183 stable charges (4%).", "definitions": "Couplings are for H = S·A·I, with the state's whole spin S, and include the sign of the isotope's magnetic moment. The isotropic part a is the contact term. The axial part b is half of the dipolar principal value of largest size, so an axial tensor has a + 2b along its axis and a − b across it. At g = 2, 28.0 MHz splits a line by 1 mT. Vzz is the electric field gradient's principal value of largest size, and η is |Vxx − Vyy|/|Vzz|. In the methods other than HSE06, b and Vzz are from the principal values whose axes lie nearest to HSE06's. An atom's spin is the net spin, in electrons, of all the space that is nearer to it than to any other atom, so a vacancy's is shared among its neighbours. The parts by angular momentum are those within its PAW sphere, which misses much of a diffuse orbital and can take in some of a neighbour's. Places are in Å from the defect's middle. They and the axes are in the Cartesian frame of the primitive cell below. A small v is a vacancy.", "structure_in_HSE06": {"in_words": "One N lies on a 3-fold site of O, with 1 Si at 1.71 Å and 2 Hf at 2.16 to 2.27 Å.", "atoms_as_element_x_y_z_spin": ["N 0.00 0.00 0.00 0.87", "Si 0.00 -1.30 1.12 0.01", "Hf 0.00 2.12 -0.43 0.00", "Hf 0.00 -1.22 -1.91 -0.01", "O 0.00 -2.49 0.02 0.01", "O 0.00 0.87 -2.35 0.00", "O -1.22 -1.27 2.18 0.01", "O 1.22 -1.28 2.18 0.01", "O 2.07 -1.22 -1.48 0.02", "O -2.07 -1.22 -1.48 0.02", "O -1.22 2.10 1.49 0.01", "O 1.22 2.10 1.49 0.01"]}, "spin_on_all_atoms_by_element": {"HSE06": {"Hf": -0.01, "N": 0.86, "O": 0.13, "Si": 0.01}, "DD-PBE0": {"Hf": -0.01, "N": 0.87, "O": 0.13, "Si": 0.01}, "r²SCAN": {"Hf": -0.01, "N": 0.85, "O": 0.16, "Si": 0.01}, "PBEsol": {"Hf": -0.01, "N": 0.78, "O": 0.21, "Si": 0.01}}, "isotopes": {"¹⁴N": {"I": "1", "γ/2π_MHz/T": 3.078, "Q_barn": 0.02044, "natural_abundance_percent": 99.632, "tests_on_radicals": {"with s-like spin": {"all_electron_a_in_HSE06_MHz": 127, "VASP's_error_percent": {"HSE06": 2, "r²SCAN": 13, "PBEsol": 5}}, "with pure p spin": {"all_electron_a_in_HSE06_MHz": 26.2, "VASP's_error_percent": {"HSE06": 6, "r²SCAN": 67, "PBEsol": 22}}, "VASP's_error_in_b_in_HSE06_percent": 3}}, "²⁹Si": {"I": "1/2", "γ/2π_MHz/T": -8.465, "natural_abundance_percent": 4.6832, "tests_on_radicals": {"with s-like spin": {"all_electron_a_in_HSE06_MHz": -416, "VASP's_error_percent": {"HSE06": 1, "r²SCAN": -5, "PBEsol": 2}}, "with pure p spin": {"all_electron_a_in_HSE06_MHz": -145, "VASP's_error_percent": {"HSE06": 3, "r²SCAN": -15, "PBEsol": 8}}, "VASP's_error_in_b_in_HSE06_percent": -1}}, "¹⁷⁷Hf": {"I": "7/2", "γ/2π_MHz/T": 1.728, "Q_barn": 3.37, "natural_abundance_percent": 18.6, "tests_on_radicals": {"with pure d spin": "none", "with s-like spin": {"all_electron_a_in_HSE06_MHz": 511, "VASP's_error_percent": {"HSE06": 10, "r²SCAN": 10, "PBEsol": 12}}, "VASP's_error_in_b_in_HSE06_percent": -7}}, "¹⁷O": {"I": "5/2", "γ/2π_MHz/T": -5.774, "Q_barn": -0.0256, "natural_abundance_percent": 0.038, "tests_on_radicals": {"with s-like spin": {"all_electron_a_in_HSE06_MHz": -275, "VASP's_error_percent": {"HSE06": 3, "r²SCAN": 15, "PBEsol": 6}}, "with pure p spin": {"all_electron_a_in_HSE06_MHz": -58.8, "VASP's_error_percent": {"HSE06": 5, "r²SCAN": 69, "PBEsol": 19}}, "VASP's_error_in_b_in_HSE06_percent": 2}}}, "about_the_shells": "No symmetry was imposed on the runs. The approximate point group has those of the crystal's operations that keep the nearby atoms within 0.07 Å (0.2 Å in a flexible network, if its bonds match), and the main spins and their couplings within 15%, in HSE06 or on a mesh if one was run. Spins and tensors are averaged over it, since the supercell and its k-point often have less symmetry than the defect. Where they split like nuclei by more than that, the group found is too low. A shell is the nuclei of one element that lie about as far from the defect's middle and whose principal values match within about 5% of the largest, by symmetry or by chance. Its values are their mean, and its place, neighbours and axis are those of one of them. Only the defect's own atoms, those with the most spin and the most strongly coupled are given, and none that lies nearly as close to the defect's image in the next cell. The values are for one frozen structure, whose spin can be gathered on fewer atoms than ESR finds. A real centre that hops or tunnels between like distortions shows their average, and one on another of the host's sites may differ.", "approximate_point_group": "Cs", "shells": [{"nucleus": "¹⁴N", "count": 1, "role": "the defect's own and the one with the most spin in HSE06", "place_Å": "0.00 0.00 0.00", "neighbours": "1 Si at 1.71 Å and 2 Hf at 2.16 to 2.27 Å", "spin_on_each_atom": {"HSE06": 0.865, "DD-PBE0": 0.869, "r²SCAN": 0.847, "PBEsol": 0.784}, "spin_in_its_sphere_in_HSE06": {"s": 0.018, "p": 0.535}, "isotropic_a_MHz": {"HSE06": 21.5, "DD-PBE0": 21.8, "r²SCAN": 46.3, "PBEsol": 16.4}, "core's_part_of_a_in_HSE06_MHz": -38.2, "axial_b_MHz": {"HSE06": 38.5, "DD-PBE0": 38.7, "r²SCAN": 38.4, "PBEsol": 34.8}, "principal_values_in_HSE06_MHz": [98.6, -17.7, -16.4], "axis_of_b_in_HSE06": "1.00 0.00 0.00", "quadrupole_coupling_eQVzz/h_MHz": {"HSE06": 6.05, "DD-PBE0": 6.08, "r²SCAN": 5.96, "PBEsol": 5.59}, "η_in_HSE06": 0.24}, {"nucleus": "²⁹Si", "count": 1, "place_Å": "0.00 -1.30 1.12", "from_the_nearest_atom_with_the_most_spin_Å": 1.71, "neighbours": "3 O at 1.62 Å and 1 N at 1.71 Å", "spin_on_each_atom": {"HSE06": 0.015, "DD-PBE0": 0.015, "r²SCAN": 0.01, "PBEsol": 0.013}, "spin_in_its_sphere_in_HSE06": {"s": -0.004, "p": -0.005, "d": 0.009}, "isotropic_a_MHz": {"HSE06": 34.3, "DD-PBE0": 34.6, "r²SCAN": 36.1, "PBEsol": 31.0}, "axial_b_MHz": {"HSE06": 1.06, "DD-PBE0": 1.06, "r²SCAN": 0.96, "PBEsol": 0.98}, "principal_values_in_HSE06_MHz": [36.4, 33.7, 32.8], "axis_of_b_in_HSE06": "0.00 0.90 0.45"}, {"nucleus": "¹⁷⁷Hf", "count": 1, "place_Å": "0.00 2.12 -0.43", "from_the_nearest_atom_with_the_most_spin_Å": 2.16, "neighbours": "7 O at 2.10 to 2.29 Å and 1 N at 2.16 Å", "spin_on_each_atom": {"HSE06": -0.002, "DD-PBE0": -0.002, "r²SCAN": -0.004, "PBEsol": -0.002}, "spin_in_its_sphere_in_HSE06": {"s": -0.001, "p": -0.001, "d": -0.004}, "isotropic_a_MHz": {"HSE06": -23.2, "DD-PBE0": -23.5, "r²SCAN": -26.1, "PBEsol": -20.2}, "axial_b_MHz": {"HSE06": -1.16, "DD-PBE0": -1.19, "r²SCAN": -1.26, "PBEsol": -0.94}, "principal_values_in_HSE06_MHz": [-25.5, -22.9, -21.1], "axis_of_b_in_HSE06": "0.00 0.97 -0.23"}, {"nucleus": "¹⁷⁷Hf", "count": 1, "place_Å": "0.00 -1.22 -1.91", "from_the_nearest_atom_with_the_most_spin_Å": 2.27, "neighbours": "7 O at 2.11 to 2.31 Å and 1 N at 2.27 Å", "spin_on_each_atom": {"HSE06": -0.01, "DD-PBE0": -0.01, "r²SCAN": -0.011, "PBEsol": -0.009}, "spin_in_its_sphere_in_HSE06": {"p": -0.001, "d": -0.011}, "isotropic_a_MHz": {"HSE06": -17.0, "DD-PBE0": -17.2, "r²SCAN": -18.0, "PBEsol": -15.1}, "axial_b_MHz": {"HSE06": -0.59, "DD-PBE0": -0.61, "r²SCAN": -0.63, "PBEsol": -0.52}, "principal_values_in_HSE06_MHz": [-18.2, -16.6, -16.3], "axis_of_b_in_HSE06": "0.00 0.57 0.82"}, {"nucleus": "¹⁷O", "count": 2, "place_Å": "-2.07 -1.22 -1.48", "from_the_nearest_atom_with_the_most_spin_Å": 2.82, "neighbours": "1 Si at 1.63 Å and 2 Hf at 2.11 to 2.28 Å", "spin_on_each_atom": {"HSE06": 0.021, "DD-PBE0": 0.021, "r²SCAN": 0.024, "PBEsol": 0.03}, "spin_in_its_sphere_in_HSE06": {"s": 0.001, "p": 0.017}, "isotropic_a_MHz": {"HSE06": -7.99, "DD-PBE0": -8.06, "r²SCAN": -9.1, "PBEsol": -6.85}, "core's_part_of_a_in_HSE06_MHz": 2.78, "axial_b_MHz": {"HSE06": -3.74, "DD-PBE0": -3.68, "r²SCAN": -4.29, "PBEsol": -4.82}, "principal_values_in_HSE06_MHz": [-15.5, -4.31, -4.19], "axis_of_b_in_HSE06": "0.62 0.57 0.54", "quadrupole_coupling_eQVzz/h_MHz": {"HSE06": 2.75, "DD-PBE0": 2.75, "r²SCAN": 2.52, "PBEsol": 2.49}, "η_in_HSE06": 0.99}, {"nucleus": "¹⁷O", "count": 2, "place_Å": "1.22 -1.28 2.18", "from_the_nearest_atom_with_the_most_spin_Å": 2.81, "neighbours": "1 Si at 1.62 Å and 2 Hf at 2.11 to 2.26 Å", "spin_on_each_atom": {"HSE06": 0.013, "DD-PBE0": 0.013, "r²SCAN": 0.016, "PBEsol": 0.02}, "spin_in_its_sphere_in_HSE06": {"p": 0.011}, "isotropic_a_MHz": {"HSE06": -2.26, "DD-PBE0": -2.31, "r²SCAN": -2.79, "PBEsol": -1.27}, "core's_part_of_a_in_HSE06_MHz": 1.92, "axial_b_MHz": {"HSE06": -2.67, "DD-PBE0": -2.61, "r²SCAN": -3.17, "PBEsol": -3.63}, "principal_values_in_HSE06_MHz": [-7.6, 0.47, 0.34], "axis_of_b_in_HSE06": "0.07 -0.62 0.78", "quadrupole_coupling_eQVzz/h_MHz": {"HSE06": 2.71, "DD-PBE0": 2.7, "r²SCAN": 2.45, "PBEsol": 2.37}, "η_in_HSE06": 0.99}, {"nucleus": "¹⁷O", "count": 2, "place_Å": "1.22 2.10 1.49", "from_the_nearest_atom_with_the_most_spin_Å": 2.85, "neighbours": "1 Si at 1.62 Å and 2 Hf at 2.11 to 2.28 Å", "spin_on_each_atom": {"HSE06": 0.008, "DD-PBE0": 0.007, "r²SCAN": 0.009, "PBEsol": 0.014}, "spin_in_its_sphere_in_HSE06": {"p": 0.007}, "isotropic_a_MHz": {"HSE06": -2.44, "DD-PBE0": -2.43, "r²SCAN": -2.9, "PBEsol": -2.16}, "core's_part_of_a_in_HSE06_MHz": 1.12, "axial_b_MHz": {"HSE06": -1.7, "DD-PBE0": -1.66, "r²SCAN": -2.01, "PBEsol": -2.5}, "principal_values_in_HSE06_MHz": [-5.84, -0.79, -0.7], "axis_of_b_in_HSE06": "0.23 0.84 0.50", "quadrupole_coupling_eQVzz/h_MHz": {"HSE06": -2.88, "DD-PBE0": -2.89, "r²SCAN": -2.69, "PBEsol": -2.58}, "η_in_HSE06": 0.87}, {"nucleus": "¹⁷O", "count": 2, "place_Å": "-2.08 2.07 -0.83", "from_the_nearest_atom_with_the_most_spin_Å": 3.04, "neighbours": "1 Si at 1.63 Å and 2 Hf at 2.11 to 2.26 Å", "spin_on_each_atom": {"HSE06": 0.009, "DD-PBE0": 0.009, "r²SCAN": 0.01, "PBEsol": 0.012}, "spin_in_its_sphere_in_HSE06": {"p": 0.007}, "isotropic_a_MHz": {"HSE06": -1.87, "DD-PBE0": -1.89, "r²SCAN": -2.47, "PBEsol": -1.28}, "core's_part_of_a_in_HSE06_MHz": 1.11, "axial_b_MHz": {"HSE06": -1.57, "DD-PBE0": -1.55, "r²SCAN": -1.84, "PBEsol": -2.01}, "principal_values_in_HSE06_MHz": [-5.01, -0.38, -0.22], "axis_of_b_in_HSE06": "-0.33 0.93 -0.17", "quadrupole_coupling_eQVzz/h_MHz": {"HSE06": -2.76, "DD-PBE0": -2.77, "r²SCAN": -2.56, "PBEsol": -2.47}, "η_in_HSE06": 0.84}], "agreement_between_methods": {"about": "Each is against HSE06. The overlap is 1 − Σ|s − s′|/Σ(|s| + |s′|) over all atoms, and is 1 where their spins are the same. The counts and the mean are over the shells above that have a principal value of 5 MHz or more in HSE06, and the mean is of the changes' sizes, in the principal value whose axis lies nearest to that of HSE06's largest. DD-PBE0 has nearly HSE06's share of exact exchange in this host, so their agreement is little test.", "DD-PBE0": {"overlap_of_the_atoms'_spins": 1.0, "shells_with_the_same_sign_of_a": "8 of 8", "same_strongest_shell": true, "mean_change_in_the_largest_principal_value_percent": 1}, "r²SCAN": {"overlap_of_the_atoms'_spins": 0.97, "shells_with_the_same_sign_of_a": "8 of 8", "same_strongest_shell": true, "mean_change_in_the_largest_principal_value_percent": 15}, "PBEsol": {"overlap_of_the_atoms'_spins": 0.92, "shells_with_the_same_sign_of_a": "8 of 8", "same_strongest_shell": true, "mean_change_in_the_largest_principal_value_percent": 12}}, "host_crystal": {"space_group": "I4_1/amd", "primitive_cell_Å": ["3.2906 3.2906 2.9854", "-3.2906 -3.2906 2.9854", "3.2906 -3.2906 -2.9854"], "supercell_matrix": [[3, 1, 1], [-1, 0, 2], [-2, -3, -2]], "nearest_image_Å": 13.7}, "run_times": ["a rough start in PBEsol or PBEsol+U, an HSE06 relaxation, and the couplings in HSE06 and then in the three other methods, in VASP (180 atoms): 13,177 s on 16 vCPUs (AMD EPYC)."]}